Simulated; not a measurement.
{"formula": "SrMn2S4", "space_group": "Fdd2", "property": "phonon spectrum", "method": {"name": "harmonic phonons by finite displacements in r²SCAN", "program": "The DFT code for the forces and phonopy 4.13 for the interpolation, with our own scripts for the force constants and sums", "known_error": "In our tests of r²SCAN on magnetic insulators, mostly with a U, the highest optical frequency at Γ, without any longitudinal shift, was typically 1% from the measured one and at worst 35% (17 crystals), and the entropy, which lacks the spins' part, up to 22% too low (4)."}, "notes": ["The force constants are from frozen waves at 5 distinct wavevectors, on a superlattice that is at least 13 Å across.", "The sums over the modes are given whether or not the crystal survives to each temperature, and leave out anharmonicity, thermal expansion and the spins' part.", "An instability between the calculated wavevectors could be missed, as could a weak one to a uniform strain.", "The Debye temperature is that of a Debye spectrum with the same mean frequency, and can lie far from the usual one, which rests on the sound waves.", "The dispersion's lines are in the reciprocal axes of the conventional cell, and run from Γ up to the wave that doubles the primitive cell. A point with * is interpolated, which is least sure for the lowest branches, and can make a real mode imaginary. Without the LO–TO splitting, its longitudinal modes may be too low at ζ = 0, and any interpolated point is less sure.", "Wavevectors q are in the reciprocal axes of the conventional cell.", "The remaining notes are on the crystal's structure and ground state.", "r²SCAN can choose the wrong magnetic order, or give one to a crystal that really has none."], "caution": "Some of these results are doubtful; see the notes after them.", "structure": {"cell": {"a": 11.177, "b": 14.021, "c": 7.877}, "sites": [["Sr", "8a", 0, 0, 0], ["Mn", "16b", 0.0977, 0.0984, 0.5883], ["S", "16b", 0.0503, 0.1249, 0.305], ["S", "16b", 0.111, 0.4172, 0.1168]], "relaxed_in": "r²SCAN", "starting_structure": "a calculated one from the Alexandria database"}, "values": {"has_imaginary_modes": false, "highest_frequency_cm-1": 369, "optical_frequencies_at_gamma_cm-1": [61, 80, 82, 90, 96, 100, 114, 118, 124, 136, 140, 153, 157, 159, 175, 180, 186, 193, 200, 204, 212, 224, 227, 228, 229, 233, 253, 278, 290, 306, 306, 309, 314, 315, 321, 347, 353, 353, 359], "frequencies_at_zone_boundary_cm-1": {"q = (1/2, 1/2, 1/2)": [44, 56, 66, 71, 80, 84, 89, 103, 114, 118, 123, 125, 133, 139, 147, 150, 154, 172, 175, 187, 195, 198, 209, 216, 218, 224, 228, 232, 241, 250, 286, 295, 297, 305, 311, 323, 324, 329, 347, 354, 360, 368], "q = (0, 1, 0)": [48, 48, 55, 55, 79, 79, 100, 100, 104, 104, 122, 122, 137, 137, 147, 147, 164, 164, 177, 177, 202, 202, 216, 216, 227, 227, 231, 231, 264, 264, 284, 284, 306, 306, 311, 311, 319, 319, 348, 348, 357, 357], "q = (0, 0, 1)": [52, 52, 74, 74, 76, 76, 100, 100, 114, 114, 124, 124, 124, 124, 147, 147, 149, 149, 189, 189, 195, 195, 219, 219, 225, 225, 233, 233, 255, 255, 294, 294, 296, 296, 315, 315, 321, 321, 350, 350, 360, 360], "q = (1, 0, 0)": [57, 57, 67, 67, 90, 90, 95, 95, 104, 104, 125, 125, 130, 130, 144, 144, 154, 154, 171, 171, 200, 200, 216, 216, 225, 225, 235, 235, 254, 254, 294, 294, 296, 296, 315, 315, 320, 320, 347, 347, 365, 365]}, "dispersion_cm-1": {"(ζ, 0, 0)": {"ζ = 0": [0, 0, 0, 61, 80, 82, 90, 96, 100, 114, 118, 124, 136, 140, 153, 157, 159, 175, 180, 186, 193, 200, 204, 212, 224, 227, 228, 229, 233, 253, 278, 290, 306, 306, 309, 314, 315, 321, 347, 353, 353, 359], "ζ = 1/2*": [33, 41, 58, 72, 75, 84, 90, 100, 104, 107, 116, 121, 134, 144, 148, 150, 154, 162, 173, 190, 195, 197, 210, 213, 220, 227, 229, 236, 244, 255, 288, 295, 297, 299, 316, 317, 319, 320, 346, 353, 355, 360], "ζ = 1": [57, 57, 67, 67, 90, 90, 95, 95, 104, 104, 125, 125, 130, 130, 144, 144, 154, 154, 171, 171, 200, 200, 216, 216, 225, 225, 235, 235, 254, 254, 294, 294, 296, 296, 315, 315, 320, 320, 347, 347, 365, 365]}, "(0, ζ, 0)": {"ζ = 0": [0, 0, 0, 61, 80, 82, 90, 96, 100, 114, 118, 124, 136, 140, 153, 157, 159, 175, 180, 186, 193, 200, 204, 212, 224, 227, 228, 229, 233, 253, 278, 290, 306, 306, 309, 314, 315, 321, 347, 353, 353, 359], "ζ = 1/2*": [25, 32, 53, 60, 73, 74, 94, 95, 102, 116, 121, 125, 135, 142, 143, 157, 158, 172, 177, 182, 197, 201, 210, 220, 221, 229, 230, 231, 242, 262, 279, 288, 306, 306, 309, 313, 317, 321, 347, 351, 355, 359], "ζ = 1": [48, 48, 55, 55, 79, 79, 100, 100, 104, 104, 122, 122, 137, 137, 147, 147, 164, 164, 177, 177, 202, 202, 216, 216, 227, 227, 231, 231, 264, 264, 284, 284, 306, 306, 311, 311, 319, 319, 348, 348, 357, 357]}, "(0, 0, ζ)": {"ζ = 0": [0, 0, 0, 61, 80, 82, 90, 96, 100, 114, 118, 124, 136, 140, 153, 157, 159, 175, 180, 186, 193, 200, 204, 212, 224, 227, 228, 229, 233, 253, 278, 290, 306, 306, 309, 314, 315, 321, 347, 353, 353, 359], "ζ = 1/2*": [46, 49, 69, 75, 79, 86, 96, 102, 111, 112, 124, 125, 125, 137, 146, 148, 163, 169, 182, 188, 190, 197, 213, 214, 219, 220, 227, 228, 235, 250, 285, 292, 298, 300, 321, 322, 322, 330, 352, 353, 359, 364], "ζ = 1": [52, 52, 74, 74, 76, 76, 100, 100, 114, 114, 124, 124, 124, 124, 147, 147, 149, 149, 189, 189, 195, 195, 219, 219, 225, 225, 233, 233, 255, 255, 294, 294, 296, 296, 315, 315, 321, 321, 350, 350, 360, 360]}}, "density_of_states": {"bin_width_cm-1": 20, "percent_of_modes": [0, 1, 4, 7, 7, 7, 8, 7, 5, 6, 6, 9, 4, 0, 7, 7, 5, 7, 2]}, "mean_frequency_cm-1": 200, "mean_frequency_by_element_cm-1": {"Sr": 111, "Mn": 192, "S": 227}, "debye_temperature_of_the_mean_frequency_K": 384, "widest_gap_cm-1": 14, "branch_groups": [{"branches": 30, "range_cm-1": [0, 266], "kinetic_energy_percent": {"S": 52, "Mn": 29, "Sr": 20}}, {"branches": 8, "range_cm-1": [278, 332], "kinetic_energy_percent": {"S": 77, "Mn": 22}}, {"branches": 4, "range_cm-1": [346, 369], "kinetic_energy_percent": {"S": 59, "Mn": 41}}], "zero_point_energy_meV_per_atom": 37.2, "vibrational_free_energy_meV_per_atom": {"50 K": 37, "100 K": 34, "200 K": 17, "298 K": -10, "600 K": -134, "1000 K": -357}, "vibrational_entropy_J_per_K_mol_atoms": {"50 K": 3.0, "100 K": 9.6, "200 K": 21.7, "298 K": 30.4, "600 K": 47.0, "1000 K": 59.6}, "isochoric_heat_capacity_J_per_K_mol_atoms": {"50 K": 5.9, "100 K": 13.6, "200 K": 20.6, "298 K": 22.8, "600 K": 24.4, "1000 K": 24.7}, "isochoric_specific_heat_at_298_K_J_per_g_K": 0.489, "mean_on_site_force_constant_N_per_m": {"Sr": 78, "Mn": 151, "S": 111}, "rms_displacement_along_one_axis_at_298_K_Å": {"Sr": 0.113, "Mn": 0.104, "S": 0.109}, "rms_displacement_along_one_axis_at_0_K_Å": {"Sr": 0.046, "Mn": 0.047, "S": 0.055}, "rms_displacement_by_axis_at_298_K_Å": {"Sr": {"a": 0.112, "b": 0.107, "c": 0.119}, "Mn": {"a": 0.098, "b": 0.116, "c": 0.096}, "S": {"a": 0.1, "b": 0.123, "c": 0.104}}}, "ground_state": {"method": "r²SCAN", "program": "dft", "energy_above_hull_meV_per_atom": 40, "magnetic_order": "antiferromagnetic"}, "notes_on_the_results": {"notes": ["No Born charges could be had, so the LO–TO splitting is left out near Γ, and the top of each band of modes may be too low. So may the highest frequency, and any gap between the bands may be too wide or not be real.", "The zone's boundary is listed only where a wave doubles the cell. The softest mode there has 49% of its kinetic energy on S, 37% on Mn and 14% on Sr.", "The forces are those of its calculated antiferromagnetic order at 0 K.", "The remaining notes are on the crystal's structure and ground state.", "Without a U, the gap in r²SCAN of a compound with moments on an open d shell can be several times too narrow."]}, "run_times": {"this_property": ["r²SCAN single point, 98 runs (spin-polarised): from 36 s (14 atoms, 6×6×6 k-mesh) to 2.3 min (28 atoms, 108 k-points) on 16 vCPUs, summing to 2.6 h.", "PBEsol+U single point, 4 runs (14 atoms, spin-polarised): from 38 s (3×3×3 k-mesh, light settings) to 56 s (32 k-points) on 4 vCPUs (Intel Xeon), summing to 3.1 min.", "PBEsol+U single point, 2 runs (14 atoms, spin-polarised): 24 s (6×6×6 k-mesh) and 38 s (7×7×7 k-mesh) on 16 vCPUs (AMD EPYC).", "PBEsol+U search for the lowest filling of the orbitals, 2 runs (14 atoms, spin-polarised, light settings): 12 s (16 k-points) and 31 s (12 k-points) on 4 vCPUs.", "PBEsol+U relaxation (14 atoms, 75 k-points, spin-polarised, 5 steps): 21 s on 16 vCPUs (AMD EPYC).", "PBEsol+U single point with band energies, 2 runs (14 atoms, 7×7×7 k-mesh, spin-polarised): 35 s (bands at 13 k-points) and 51 s (bands at 219 k-points) on 16 vCPUs (AMD EPYC).", "phonopy, phonon spectrum and thermal properties from given force constants (14 atoms): 2 s on 4 vCPUs (Intel Xeon).", "phonopy, phonon density of states from given force constants (14 atoms): 1 s on 4 vCPUs (Intel Xeon).", "phonopy, phonon dispersion from given force constants (14 atoms): 2 s on 4 vCPUs (Intel Xeon).", "Together these used 42 vCPU-hours."]}}